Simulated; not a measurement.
{"formula": "MnCo2Zn2", "space_group": "R-3m", "property": "magnetic moments under pressure", "method": {"name": "r²SCAN, from cells of slightly less and more volume with the shape and atoms relaxed, at 0 K", "program": "dft", "known_error": "In our tests of r²SCAN on three strongly magnetic metals, the net moment's fall with pressure was within 12% of the measured one in two of them, but three times too small in YFe₂, and in 29 crystals whose d ln m/d ln V was 1 or more, another meta-GGA found no magnetic order in half, and typically differed by a factor of two in the rest."}, "notes": ["The remaining notes are on the crystal's structure and ground state.", "r²SCAN puts the magnetic metals Cr, Fe and Co too low in energy beside many of their compounds, so one that has been made can seem unstable, most of all where that element is among its competing phases.", "r²SCAN can give a metal moments that are too large, or that the real one lacks, and can choose the wrong order."], "structure": {"cell": {"a": 4.097, "c": 12.625}, "sites": [["Mn", "3a", 0, 0, 0], ["Co", "6c", 0, 0, 0.4041], ["Zn", "6c", 0, 0, 0.208]], "relaxed_in": "r²SCAN", "starting_structure": "a calculated one from the Alexandria database"}, "values": {"log_moment_slope_with_log_volume": 0.63, "hydrostatic_bulk_modulus_GPa": 139}, "ground_state": {"method": "r²SCAN", "program": "dft", "energy_above_hull_meV_per_atom": 52, "magnetic_order": "ferromagnetic"}, "notes_on_the_results": {"notes": ["With 2% less and more volume (steps of 0.02 in ln V), and the shape and atoms relaxed, in the same magnetic order, the pressure changes by +2.93 and −2.64 GPa, which is a bulk modulus of 139 GPa. Each 1% of volume changes a by 0.32% and c by 0.36%.", "The integral of the spin density's size, which is 1.43 μB per atom, changes by −1.28% when squeezed and by +1.23% when stretched, so d ln m/d ln V is 0.63. The net moment changes by −0.067 and +0.062 μB per formula unit."]}, "run_times": {"this_property": ["r²SCAN relaxation in a fixed cell, 5 runs (5 atoms, 1,600 k-points, spin-polarised): from 8 s (1 step) to 37 s (3 steps) on 16 vCPUs, summing to 95 s."]}}